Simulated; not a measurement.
{"formula": "LiYSiO4", "space_group": "Pnma", "property": "relaxed structure and formation energy", "method": {"name": "r²SCAN", "program": "dft", "known_error": "On oxides and halides in our tests, it missed measured formation enthalpies by 0.07 eV per atom and volumes by 1% on average. Its competing phases and elements may have used any of our builds. Put on one zero, their energies agreed within 0.13 meV per atom in nine of ten, but about one magnetic run in fifty ended in another state."}, "notes": ["The hull is built from a list of measured and predicted phases of these elements, in the same method. Most of those were relaxed by a learned potential and then loosely by DFT, which in a few left the potential's cell as it was.", "In our tests the cohesive energies of 22 transition metals missed by 0.4 eV per atom on average, and a compound carries its elements' errors in proportion.", "A label such as O1 counts that element's sites, in the structure's order.", "The formation energy is relative to bcc Li, hcp Y (ferromagnetic in r²SCAN, unlike the real metal; the moments lower that metal by about 40 meV per Y atom), diamond Si and O₂ molecules.", "The gap in r²SCAN is typically 20 to 30% too narrow, by our tests."], "caution": "Some of these results are doubtful; see the notes after them.", "values": {"formation_energy_eV_per_atom": -3.253, "energy_above_hull_meV_per_atom": 16, "cohesive_energy_eV_per_atom": 6.36, "band_gap_eV": 5.56, "gap_is_direct": false, "least_direct_gap_eV": 5.6, "density_g_per_cm3": 3.73, "volume_Å3_per_atom": 11.95, "magnetic_order": "none", "dimensions_of_bonding": 3, "is_polar": false, "nearest_neighbours_Å": {"Si–O": 1.61, "Li–O": 2.16, "Y–O": 2.22}, "neighbours": {"Li": "6 O (2 at 2.16, 2 at 2.18 and 2 at 2.29 Å) [LiO₆ octahedron, angles 74 to 106°]", "Y": "6 O at 2.22 to 2.33 Å [YO₆ octahedron, angles 67 to 115°]", "Si": "4 O (1 at 1.61, 1 at 1.62 and 2 at 1.66 Å) [SiO₄ tetrahedron, angles 101 to 116°]", "O1": "1 Si at 1.62 Å, 2 Li at 2.16 Å and 1 Y at 2.22 Å", "O2": "1 Si at 1.61 Å, 2 Li at 2.29 Å and 1 Y at 2.29 Å", "O3": "1 Si at 1.66 Å, 1 Li at 2.18 Å and 2 Y at 2.23 and 2.33 Å"}, "shortest_distances_of_other_pairs_Å": {"Li–Si": 2.7, "Y–Si": 3.0, "Li–Li": 3.16, "Li–Y": 3.4, "Si–Si": 3.77}, "lowest_mixture_of_other_formulas": [{"formula": "Y2SiO5", "space_group": "C2/c", "share_of_atoms": 0.571, "formation_energy_eV_per_atom": -3.656, "structure_is_from": "the Materials Project"}, {"formula": "Li2SiO3", "space_group": "Cmc2_1", "share_of_atoms": 0.429, "formation_energy_eV_per_atom": -2.734, "structure_is_from": "the Materials Project"}], "energy_above_that_mixture_meV_per_atom": 8}, "structure": {"cell": {"a": 10.787, "b": 6.33, "c": 4.902}, "sites": [["Li", "4a", 0, 0, 0], ["Y", "4c", 0.2218, 0.25, 0.4659], ["Si", "4c", 0.4148, 0.25, 0.9059], ["O", "4c", 0.0528, 0.25, 0.7243], ["O", "4c", 0.4062, 0.25, 0.2332], ["O", "8d", 0.1594, 0.5484, 0.2649]], "relaxed_in": "r²SCAN", "before_relaxation": {"source": "a calculated one from the Materials Cloud three-dimensional crystals database, as copied in the data set Massive Atomic Diversity", "space_group": "Pnma", "cell": {"a": 10.8, "b": 6.297, "c": 4.899}, "sites": [["Li", "4a", 0, 0, 0], ["Y", "4c", 0.2225, 0.25, 0.4715], ["Si", "4c", 0.4144, 0.25, 0.9109], ["O", "4c", 0.0527, 0.25, 0.7223], ["O", "4c", 0.406, 0.25, 0.2405], ["O", "8d", 0.1606, 0.5468, 0.2683]]}}, "notes_on_the_results": {"notes": ["A learned potential took the relaxation's first steps, and DFT finished it. Its relaxation looked for no distortion of lower symmetry, except any that an order of spins or orbitals brings. A separate calculation of its harmonic phonons, in the same method, gave an imaginary mode. That may mean that the crystal would distort at 0 K. These values are for the structure as given.", "Through its 6 O, Li shares edges with 2 Li, 2 Y and 2 Si, and corners with 4 Y and 2 Si. Through its 6 O, Y shares edges with 2 Li and 1 Si, and corners with 4 Li, 4 Y (Y–O–Y 125°) and 4 Si. Through its 4 O, Si shares edges with 2 Li and 1 Y, and corners with 2 Li and 4 Y.", "The crystal lies 16 meV per atom above another structure of this formula, one from the Materials Project in space group P2_1/c. That structure has a formation energy of −3.269 eV per atom and 11.8 Å³ per atom, and is listed with 28 atoms in its primitive cell. On its own mesh of k-points, that structure's gap is 5.9 eV in r²SCAN. The Materials Project or the COD lists a sample in that space group.", "The relaxed crystal is itself among the listed phases, one built by analogy with a form of LiTmSiO₄.", "No moments survive from a start with parallel spins.", "The band gap is indirect, from the zone-boundary point k = (0.5, 0, 0.5) to Γ. The least direct gap lies at Γ. Here k is in the reciprocal axes of the conventional cell."]}, "run_times": {"relaxation_and_ground_state": ["The learned potential PET-MAD, first guess at the structure, which DFT may not use (28 atoms): 15 s on 4 vCPUs (AMD EPYC).", "r²SCAN single point (28 atoms, 36 k-points, spin-polarised): 30 s on 4 vCPUs (AMD EPYC).", "r²SCAN single point (28 atoms, 120 k-points): 10 s on 16 vCPUs (AMD EPYC).", "r²SCAN relaxation (28 atoms, 36 k-points, 5 steps): 16 s on 16 vCPUs (AMD EPYC).", "r²SCAN single point with band energies, 2 runs (28 atoms, 36 k-points): 8 s (bands at 18 k-points) and 12 s (bands at 67 k-points) on 16 vCPUs (AMD EPYC).", "r²SCAN single point with band energies (28 atoms, 36 k-points, bands at 10 k-points): 17 s on 4 vCPUs (AMD EPYC).", "Together these used 16 vCPU-minutes."]}}